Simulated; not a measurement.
{"formula": "Sr2AgSi2", "space_group": "C2/m", "property": "Bader charges", "method": {"name": "r²SCAN, with Bader's analysis of the density", "program": "our DFT code", "known_error": "In our tests on over 100 crystals, our DFT code's and VASP's mean charges of an element differed by 0.01 e in the median, and by about 0.3 e at most, in perchlorates, where our DFT code's match a calculation with all the electrons."}, "notes": ["Sites are numbered by element in the order of the structure's list, and are given only where an element's atoms differ by 0.05 e or more.", "A Bader charge is not an oxidation state: in a salt it's usually smaller, and in an alloy it also counts how the atoms share the space.", "Our own script averages the atoms' charges, and gives any maximum of the density on a bond between two like atoms of a non-metal or metalloid to those atoms.", "Electrons between the atoms, as in an electride, count as an atom's unless the density has a maximum there."], "values": {"mean_charges_e": {"Sr": 1.36, "Ag": -0.66, "Si": -1.03}, "charges_of_unlike_sites_e": {"Sr1": 1.33, "Sr2": 1.4, "Si1": -0.76, "Si2": -1.31}, "mean_basin_volumes_Å3": {"Sr": 20.4, "Ag": 26.9, "Si": 31.4}}, "structure": {"cell": {"a": 11.484, "b": 4.547, "c": 11.274, "beta": 117.55}, "sites": [["Sr", "4i", 0.0991, 0, 0.3998], ["Sr", "4i", 0.2866, 0, 0.8441], ["Ag", "4i", 0.4332, 0, 0.1782], ["Si", "4i", 0.0409, 0, 0.9233], ["Si", "4i", 0.3963, 0, 0.3965]], "relaxed_in": "r²SCAN", "starting_structure": "a calculated one from the Alexandria database"}, "ground_state": {"method": "r²SCAN", "program": "our DFT code", "energy_above_hull_meV_per_atom": 37, "magnetic_order": "none"}, "run_times": {"this_property": ["Our DFT code, r²SCAN single point with Bader charges (10 atoms, 450 k-points): 12 s on 16 vCPUs (AMD EPYC)."]}}